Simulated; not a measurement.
{"formula": "SrCo3P2", "space_group": "C2/m", "property": "relaxed structure and formation energy", "method": {"name": "r²SCAN", "program": "dft", "known_error": "On magnetic metals in our tests, it missed measured formation enthalpies by 0.08 eV per atom and volumes by 2% on average. Its competing phases and elements may have used any of our builds. Put on one zero, their energies agreed within 0.13 meV per atom in nine of ten, but about one magnetic run in fifty ended in another state."}, "notes": ["The hull is built from a list of measured and predicted phases of these elements, in the same method. Most of those were relaxed by a learned potential and then loosely by DFT, which in a few left the potential's cell as it was.", "In our tests the cohesive energies of 22 transition metals missed by 0.4 eV per atom on average, and a compound carries its elements' errors in proportion.", "The states at the Fermi level are averaged over about 0.1 eV.", "A label such as Sr1 counts that element's sites, in the structure's order.", "Our list of phases has no other structure of this formula, so none was compared.", "r²SCAN puts the magnetic metals Cr, Fe and Co too low in energy beside many of their compounds, so one that has been made can seem unstable, most of all where that element is among its competing phases. In our tests, the formation energies of CoSb, Co₂P, Zr₂Co, HfCo₂, FeGe, FeSi and Cr₃Si lay about 0.1 to 0.2 eV per atom above measured ones, but those of Pt's alloys with Cr or Fe (CrPt₃, FePt, FePt₃ and Fe₃Pt) lay about as far below.", "r²SCAN can give a metal moments that are too large, or that the real one lacks, and can choose the wrong order."], "caution": "Some of these results are doubtful; see the notes after them.", "structure": {"cell": {"a": 15.581, "b": 3.682, "c": 9.369, "beta": 100.78}, "sites": [["Sr", "2a", 0, 0, 0], ["Sr", "4i", 0.1462, 0, 0.715], ["Co", "2d", 0, 0.5, 0.5], ["Co", "4i", 0.064, 0, 0.3595], ["Co", "4i", 0.2218, 0, 0.4031], ["Co", "4i", 0.3005, 0, 0.0026], ["Co", "4i", 0.3605, 0, 0.7708], ["P", "4i", 0.1995, 0, 0.1502], ["P", "4i", 0.3536, 0, 0.5371], ["P", "4i", 0.5011, 0, 0.2582]], "relaxed_in": "r²SCAN", "before_relaxation": {"source": "a guess, made by putting other elements into a known structure and scaling its cell", "space_group": "C2/m", "cell": {"a": 15.044, "b": 3.686, "c": 9.229, "beta": 106.74}, "sites": [["Sr", "2a", 0, 0, 0], ["Sr", "4i", 0.1572, 0, 0.7017], ["Co", "2d", 0, 0.5, 0.5], ["Co", "4i", 0.0457, 0, 0.3364], ["Co", "4i", 0.2167, 0, 0.3966], ["Co", "4i", 0.3204, 0, 0.0302], ["Co", "4i", 0.3723, 0, 0.7875], ["P", "4i", 0.1967, 0, 0.1318], ["P", "4i", 0.3597, 0, 0.546], ["P", "4i", 0.4681, 0, 0.2249]]}}, "values": {"formation_energy_eV_per_atom": -0.577, "energy_above_hull_meV_per_atom": 127, "cohesive_energy_eV_per_atom": 4.37, "band_gap_eV": 0.0, "states_at_fermi_level_per_eV_per_atom": 0.37, "unenhanced_sommerfeld_coefficient_mJ_per_K2_per_mol_of_atoms": 0.87, "density_g_per_cm3": 6.16, "volume_Å3_per_atom": 14.67, "magnetic_order": "ferrimagnetic", "kind_of_order_is_decided_in_this_method": true, "net_moment_μB_per_formula_unit": 0.17, "dimensions_of_bonding": 3, "is_polar": false, "nearest_neighbours_Å": {"Co–P": 2.17, "Sr–P": 2.99}, "neighbours": {"Sr1": "6 P (4 at 3.04 and 2 at 3.16 Å) [SrP₆ octahedron, angles 75 to 105°]", "Sr2": "6 P (2 at 2.99, 2 at 3.00 and 2 at 3.10 Å) and 9 Co at 3.11 to 3.30 Å [distorted SrP₆ trigonal prism; 2 more P at 3.90 to 4.01 Å]", "Co1": "4 P (2 at 2.27 and 2 at 2.37 Å) and 4 Co at 2.57 Å", "Co2 and Co3": "4 P at 2.20 to 2.35 Å and 5 Co at 2.42 to 2.63 Å [more P from 3.14 Å]", "Co4": "3 P (1 at 2.28 and 2 at 2.33 Å) and 3 Co (2 at 2.42 and 1 at 2.52 Å)", "Co5": "4 P (1 at 2.17, 1 at 2.22 and 2 at 2.25 Å) and 5 Co (1 at 2.52, 2 at 2.61 and 2 at 2.63 Å)", "P1": "6 Co (2 at 2.25, 1 at 2.28 and 3 at 2.33 Å) and 3 Sr (2 at 3.10 and 1 at 3.16 Å)", "P2": "7 Co at 2.17 to 2.37 Å and 2 Sr at 3.00 Å", "P3": "4 Co (2 at 2.21, 1 at 2.22 and 1 at 2.27 Å) and 4 Sr (2 at 2.99 and 2 at 3.04 Å) [PCo₄Sr₄ square antiprism]"}, "shortest_distances_of_other_pairs_Å": {"Sr–Sr": 3.68}, "lowest_mixture_of_other_formulas": [{"formula": "SrCo2P2", "space_group": "I4/mmm", "share_of_atoms": 0.833, "formation_energy_eV_per_atom": -0.845, "structure_is_from": "the Materials Project"}, {"formula": "Co", "share_of_atoms": 0.167}], "energy_above_that_mixture_meV_per_atom": 127}, "notes_on_the_results": {"notes": ["DFT reaches this structure both by itself and after a learned potential has taken the relaxation's first steps. No distortion of lower symmetry was looked for, except any that an order of spins or orbitals brings, so the crystal may be unstable against one.", "The crystal's relaxation moved far from the starting structure.", "Through its 6 P, Sr1 shares edges with 4 Sr and 6 Co, and corners with 8 Sr (Sr–P–Sr 123 to 143°) and 16 Co. Through its 6 P, Sr2 shares faces with 2 Sr, edges with 1 Sr and 9 Co, and corners with 4 Sr (Sr–P–Sr 123 to 143°) and 16 Co. Through its 3 to 4 P, each Co shares edges with 1 to 4 Sr and 3 to 7 Co, and corners with 3 to 7 Sr and 4 to 13 Co (Co–P–Co 104 to 154°).", "The formation energy is relative to fcc Sr (ferromagnetic in r²SCAN, unlike the real metal; the moments lower that metal by about 8 meV per Sr atom), ferromagnetic fcc Co (lower in r²SCAN than its usual form) and black P (measured enthalpies usually start from red P or else from white P, which lies higher)."]}, "run_times": {"relaxation_and_ground_state": ["The learned potential PET-OMat, first guess at the structure, which DFT may not use (18 atoms): 10 s on 4 vCPUs (AMD EPYC).", "r²SCAN single point, 2 runs (18 atoms, 36 k-points, spin-polarised): 10 to 13 min each on 4 vCPUs (Intel Xeon).", "r²SCAN single point, 2 runs (36 atoms, 75 k-points, spin-polarised, light settings): 8.3 to 10 min each on 32 vCPUs (Intel Xeon).", "r²SCAN single point, 3 runs (spin-polarised, light settings): from 3.7 min (18 atoms, 144 k-points) to 7.2 min (36 atoms, 75 k-points) on 16 vCPUs (Intel Xeon), summing to 17 min.", "r²SCAN relaxation, 11 runs (spin-polarised): from 32 s (18 atoms, 60 k-points, 2 steps) to 6.5 min (36 atoms, 240 k-points, 2 steps) on 16 vCPUs (Intel Xeon), summing to 35 min.", "r²SCAN single point, 59 runs: from 13 s (18 atoms, 120 k-points, light settings) to 7.4 min (36 atoms, 240 k-points, spin-polarised) on 16 vCPUs, summing to 75 min.", "r²SCAN single point, with its SCF unconverged, 2 runs (36 atoms, 75 k-points, spin-polarised, light settings): 8.8 to 9.0 min each on 16 vCPUs (Intel Xeon).", "r²SCAN single point with band energies (18 atoms, 480 k-points, bands at 277 k-points, spin-polarised): 2.8 min on 16 vCPUs (Intel Xeon).", "Together these used 51 vCPU-hours."]}}